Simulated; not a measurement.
{"formula": "Cr2GaC", "space_group": "P6_3/mmc", "property": "the thermal expansion, the Grüneisen parameter, and the volume and bulk modulus when warm", "method": {"name": "quasi-harmonic phonons, starting from the crystal as relaxed in r²SCAN", "program": "dft", "settings": {"functional": "PBEsol", "axes": false}, "run_in": "PBEsol", "in_general": "Phonons at a few wavevectors are calculated with the crystal pulled and pushed, after relaxing it in the chosen functional. Grüneisen's relation gives the expansion, at the volume of 0 K. Further anharmonicity and magnetic disorder are left out. For 50 simple crystals at 300 K, PBEsol and r²SCAN were typically 5–10% off measurement, and one time in ten a quarter off (Adachi, 2009; Corruccini and Gniewek, 1961; others). The DFT code gives the forces and stresses. Our own scripts take the compliance and the phonons by finite differences, and sum over the modes. Learned potentials, on structures that they relaxed, usually guide the choice of wavevectors and swelling."}, "values": {"mean_linear_thermal_expansion_at_300_K_by_PBEsol_in_10⁻⁶/K": null, "mean_linear_thermal_expansion_from_300_to_1000_K_by_PBEsol_in_10⁻⁶/K": null, "mean_Grüneisen_parameter_at_300_K_by_PBEsol": null, "thermal_pressure_coefficient_at_300_K_by_PBEsol_in_MPa/K": null, "Reuss_bulk_modulus_at_300_K_by_PBEsol_in_GPa": null, "heat_capacity_at_constant_pressure_at_300_K_by_PBEsol_in_J/(K·mol_of_atoms)": null, "volume_at_300_K_with_vibrations_by_PBEsol_in_Å³_per_atom": null, "mean_linear_thermal_expansion_at_300_K_in_the_full_quasi-harmonic_approximation_by_PBEsol_in_10⁻⁶/K": null, "share_of_the_positive_part_of_the_expansion_at_300_K_that_modes_with_a_negative_Grüneisen_parameter_cancel_by_PBEsol_in_%": null}, "structure": {"cell": {"a": 2.963, "c": 12.474}, "sites": [["Cr", "4f", "1/3", "2/3", 0.5834], ["Ga", "2c", "1/3", "2/3", 0.25], ["C", "2a", 0, 0, 0]], "relaxed_in": "r²SCAN", "starting_structure": "a calculated one from the Materials Project"}, "notes_on_the_results": {"notes": ["Thermal expansion, quasi-harmonic to first order, in the DFT code with PBEsol, after relaxing the crystal again in that method, to 10.74 Å³ per atom (9% less than in r²SCAN). There it has lost its moments, so it is in another electronic state. The expansion isn't settled, since that state's volume is 9% smaller than the ground state's, so its expansion would be another crystal's.", "Structure in PBEsol: {\"group\": \"P6_3/mmc\", \"cell\": {\"a\": 2.83, \"c\": 12.387}, \"sites\": [[\"Cr\", \"4f\", \"1/3\", \"2/3\", 0.5851], [\"Ga\", \"2c\", \"1/3\", \"2/3\", 0.25], [\"C\", \"2a\", 0, 0, 0]]} Neighbours: Cr has 3 C at 1.94 Å, 3 Ga at 2.62 Å and 9 Cr (3 at 2.67 and 6 at 2.83 Å). Ga has 6 Cr at 2.62 Å and 6 Ga at 2.83 Å [anticuboctahedron]. C has 6 Cr at 1.94 Å [CCr₆ octahedron, angles 87 to 93°]."]}, "run_times": {"this_calculation": ["PBEsol single point, 3 runs (8 atoms): from 9 s (128 k-points, spin-polarised) to 23 s (1,156 k-points, spin-polarised) on 4 vCPUs (Intel Xeon), summing to 48 s.", "PBEsol relaxation (8 atoms, 507 k-points, 7 steps): 11 s on 4 vCPUs (Intel Xeon 6975P-C).", "Together these used 3.9 vCPU-minutes."]}}